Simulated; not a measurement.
{"formula": "SrTiTeO6", "space_group": "P-31c", "property": "lattice thermal conductivity", "of": {"temperature_K": 300}, "method": {"name": "the phonons' Boltzmann equation with three-phonon, four-phonon and isotope scattering, and wave-like tunnelling between branches, on forces from r²SCAN", "program": "The DFT code, phono3py 4.13 and FourPhonon 1.3, with our own scripts for the force constants", "known_error": "In our test of r²SCAN near 300 K on 44 crystals that are bonded in three dimensions, it lay typically 13% above single crystals' measured values and 50% above polycrystals', and one in ten was off by a factor of 2."}, "notes": ["The crystal is taken as perfectly ordered, and any mixing of its elements on one kind of site, as in a solid solution, would usually lower the conductivity, and greatly if their masses differ widely.", "The conductivity is a mean over directions, for the perfect lattice as it is at 0 K, whether or not that survives to this temperature.", "The force constants were fitted to the forces in 78 randomly displaced supercells, with Born charges found by perturbation theory with r²SCAN.", "The strongest bonds set the cubic forces' share, which says little of a loosely held atom.", "The carriers' medians are weighted by the heat that each mode carries, and that of the free path needn't be the product of the other two. These medians follow whichever modes still carry the heat, so more scattering can raise them.", "Branches are counted from the lowest at each wavevector.", "The phonons' mesh has 405 wavevectors, and a listed mode's share of the heat is that of all its equivalent wavevectors together. The modes nearest Γ also stand for the longer waves that the mesh misses, so their shares, and those of the lowest frequencies, depend on the mesh.", "Tunnelling between branches is in the conductivity, and is left out of the shares of the heat and of the medians.", "Wavevectors q are in the reciprocal axes of the conventional cell.", "The values leave out spin–orbit coupling.", "The remaining notes are on the crystal's structure and ground state.", "In a wide-gap oxide of Ti, V, Nb, Ta, Mo or W, the gap in r²SCAN is typically 0 to 15% below the measured edge of absorption, by our tests."], "values": {"conductivity_W_per_m_K": 5.8, "conductivity_by_axis_W_per_m_K": {"a": 6.8, "b": 6.8, "c": 3.9}, "isotopically_pure_conductivity_W_per_m_K": 5.9, "conductivity_in_100_nm_grains_W_per_m_K": 4.2, "conductivity_by_axis_within_one_100_nm_grain_W_per_m_K": {"a": 5.0, "b": 5.0, "c": 2.6}, "frequency_below_which_heat_is_carried_in_100_nm_grains_cm-1": {"50%": 75, "90%": 219}, "percent_of_heat_by_the_lowest_three_branches_in_100_nm_grains": 54, "lattice_thermal_diffusivity_mm2_per_s": 2.6, "isochoric_heat_capacity_MJ_per_m3_K": 2.2, "heat_carriers": {"median_free_path_nm": 26, "median_speed_km_per_s": 2.9, "median_lifetime_ps": 9.6, "percent_of_heat_capacity_that_carries_half_the_heat": 1.6}, "frequency_below_which_heat_is_carried_cm-1": {"50%": 63, "90%": 179}, "percent_of_heat_by_frequency_cm-1": {"0 to 50": 25, "50 to 100": 53, "100 to 150": 9, "150 to 200": 6, "200 to 250": 1, "250 to 300": 1, "300 to 350": 3, "over 350": 2}, "percent_of_heat_by_branch": {"1": 17, "2": 21, "3": 25, "4": 7, "5": 8, "6": 4, "7 to 54": 17}, "modes_that_carry_the_most_heat": [{"branch": 3, "at": "q = (1/9, 0, 0)", "equivalent_wavevectors": 6, "frequency_cm-1": 57, "speed_km_per_s": 6.7, "lifetime_ps": 22, "percent_of_heat": 8.3}, {"branch": 3, "at": "q = (1/9, 0, 1/5)", "equivalent_wavevectors": 12, "frequency_cm-1": 62, "speed_km_per_s": 6.1, "lifetime_ps": 12, "percent_of_heat": 6.3}, {"branch": 2, "at": "q = (1/9, 0, 1/5)", "equivalent_wavevectors": 12, "frequency_cm-1": 33, "speed_km_per_s": 3.6, "lifetime_ps": 22, "percent_of_heat": 4.1}, {"branch": 1, "at": "q = (1/9, 0, 1/5)", "equivalent_wavevectors": 12, "frequency_cm-1": 30, "speed_km_per_s": 3.2, "lifetime_ps": 28, "percent_of_heat": 4.0}, {"branch": 3, "at": "q = (0, 0, 1/5)", "equivalent_wavevectors": 2, "frequency_cm-1": 30, "speed_km_per_s": 4.7, "lifetime_ps": 80, "percent_of_heat": 3.9}, {"branch": 2, "at": "q = (1/9, 0, 0)", "equivalent_wavevectors": 6, "frequency_cm-1": 31, "speed_km_per_s": 3.8, "lifetime_ps": 16, "percent_of_heat": 2.0}, {"branch": 5, "at": "q = (1/9, 0, 2/5)", "equivalent_wavevectors": 12, "frequency_cm-1": 75, "speed_km_per_s": 4.8, "lifetime_ps": 6.8, "percent_of_heat": 1.7}, {"branch": 2, "at": "q = (2/9, −1/9, 1/5)", "equivalent_wavevectors": 6, "frequency_cm-1": 45, "speed_km_per_s": 3.0, "lifetime_ps": 33, "percent_of_heat": 1.6}], "heat_capacity_weighted_anharmonic_linewidth_percent_of_frequency": 1.8, "cubic_forces_at_classical_thermal_displacements_percent_of_harmonic": 14, "four_phonon_percent_of_heat_carrying_phonons_scattering": 5, "tunnelling_percent_of_conductivity": 5}, "structure": {"cell": {"a": 5.198, "c": 10.709}, "sites": [["Sr", "2b", 0, 0, 0], ["Ti", "2c", "1/3", "2/3", 0.25], ["Te", "2d", "2/3", "1/3", 0.25], ["O", "12i", 0.006, 0.3852, 0.649]], "relaxed_in": "r²SCAN", "starting_structure": "a calculated one from the Alexandria database"}, "ground_state": {"method": "r²SCAN", "program": "dft", "energy_above_hull_meV_per_atom": 0, "magnetic_order": "none"}, "notes_on_the_results": {"notes": ["The conductivity would be 5% higher without four-phonon scattering, and 1% higher in the relaxation-time approximation.", "Our own correction for the longest sound waves, which phono3py's mesh samples poorly, gives 12% of the conductivity.", "The grains' walls are taken to scatter every phonon. The conductivity in grains includes 0.28 W/(m K) of tunnelling, which was calculated again with the walls' scattering added to the modes' widths. The values by axis within one grain include tunnelling.", "Tunnelling isn't calculated again for the mean values without four-phonon scattering and with one isotope of each element, but is held at 0.28 W/(m K).", "By the fitted force constants, the lowest optical mode at Γ is 69 cm⁻¹, moving the atoms mostly perpendicular to c, with 48% of its kinetic energy on Te, 35% on O and 17% on Ti; and the lowest mode of the waves that double the cell, at A, is 43 cm⁻¹, moving the atoms mostly perpendicular to c, with 38% of its kinetic energy on Te, 28% on O, 20% on Sr and 14% on Ti. A mode can be low because its atoms are heavy, so these shares needn't show which atom is held most loosely.", "A separate calculation of its harmonic spectrum, by frozen waves, found no imaginary mode at its own wavevectors."]}, "run_times": {"this_property": ["Drawing of randomly displaced supercells: 2 s on 4 vCPUs (Intel Xeon).", "r²SCAN single point, 42 runs: from 11 s (54 atoms, 3 k-points) to 39 s (90 atoms, 2 k-points) on 4 vCPUs (AMD EPYC), summing to 16 min.", "r²SCAN single point, 40 runs: from 7 s (54 atoms, 2×2×2 k-mesh) to 24 s (90 atoms, 2×2×2 k-mesh) on 16 vCPUs (AMD EPYC), summing to 8.4 min.", "r²SCAN DFPT permittivity and Born charges with their ground state (18 atoms, 48 k-points, further k-points of its own for the field's response): 13 s on 16 vCPUs (AMD EPYC).", "phono3py and FourPhonon, phonon Boltzmann transport with three-phonon scattering and randomly sampled four-phonon processes, after a fit of force constants to given forces (18 atoms, 405 three-phonon q-points): 3.4 min on 16 vCPUs (AMD EPYC).", "Together these used 4.3 vCPU-hours."]}}